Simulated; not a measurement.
{"formula": "C18H17FO4", "space_group": "P-1", "property": "electric field gradients and quadrupole couplings", "method": {"name": "r²SCAN+rVV10", "program": "dft", "known_error": "In our tests on 74 crystals, 83 quadrupole couplings of various elements lay typically 10% from the measured ones, and within 25% four times in five, though small ones can be far off."}, "notes": ["The gradients are for atoms at rest. Vzz is the tensor's principal value of largest size. A coupling is the size of eQVzz/h, for the isotope's tabulated quadrupole moment Q (Stone, IAEA, INDC(NDS)-0833, 2021). A site's number counts its element's sites in the structure's order.", "Our tests had no ²H. Where water or a CH₃, NH₃ or NH₄ group turns, a measured coupling is an average, and can be far smaller."], "caution": "The crystal's structure or ground state is in some doubt; see the notes after the results.", "values": {"sites": {"C1": {"Vzz_1e21_V_per_m2": 3.47, "asymmetry": 0.04}, "C2": {"Vzz_1e21_V_per_m2": 1.84, "asymmetry": 0.01}, "C3": {"Vzz_1e21_V_per_m2": 2.27, "asymmetry": 0.29}, "C4": {"Vzz_1e21_V_per_m2": -2.7, "asymmetry": 0.71}, "C5": {"Vzz_1e21_V_per_m2": 1.88, "asymmetry": 0.47}, "C6": {"Vzz_1e21_V_per_m2": 4.34, "asymmetry": 0.21}, "C7": {"Vzz_1e21_V_per_m2": 2.45, "asymmetry": 0.26}, "C8": {"Vzz_1e21_V_per_m2": 3.97, "asymmetry": 0.31}, "C9": {"Vzz_1e21_V_per_m2": 1.3, "asymmetry": 0.17}, "C10": {"Vzz_1e21_V_per_m2": 3.12, "asymmetry": 0.03}, "C11": {"Vzz_1e21_V_per_m2": -3.17, "asymmetry": 0.22}, "C12": {"Vzz_1e21_V_per_m2": 4.6, "asymmetry": 0.11}, "C13": {"Vzz_1e21_V_per_m2": -4.69, "asymmetry": 0.72}, "C14": {"Vzz_1e21_V_per_m2": 2.25, "asymmetry": 0.22}, "C15": {"Vzz_1e21_V_per_m2": -3.37, "asymmetry": 0.2}, "C16": {"Vzz_1e21_V_per_m2": 0.96, "asymmetry": 0.24}, "C17": {"Vzz_1e21_V_per_m2": 4.67, "asymmetry": 0.13}, "C18": {"Vzz_1e21_V_per_m2": 4.56, "asymmetry": 0.12}, "H1": {"Vzz_1e21_V_per_m2": 2.97, "asymmetry": 0.09, "isotope": "2H", "quadrupole_coupling_size_MHz": 0.206, "highest_NQR_line_MHz": 0.159}, "H2": {"Vzz_1e21_V_per_m2": 2.96, "asymmetry": 0.09, "isotope": "2H", "quadrupole_coupling_size_MHz": 0.205, "highest_NQR_line_MHz": 0.158}, "H3": {"Vzz_1e21_V_per_m2": 2.91, "asymmetry": 0.02, "isotope": "2H", "quadrupole_coupling_size_MHz": 0.201, "highest_NQR_line_MHz": 0.152}, "H4": {"Vzz_1e21_V_per_m2": 2.82, "asymmetry": 0.07, "isotope": "2H", "quadrupole_coupling_size_MHz": 0.195, "highest_NQR_line_MHz": 0.15}, "H5": {"Vzz_1e21_V_per_m2": 2.9, "asymmetry": 0.07, "isotope": "2H", "quadrupole_coupling_size_MHz": 0.201, "highest_NQR_line_MHz": 0.154}, "H6": {"Vzz_1e21_V_per_m2": 2.69, "asymmetry": 0.08, "isotope": "2H", "quadrupole_coupling_size_MHz": 0.186, "highest_NQR_line_MHz": 0.143}, "H7": {"Vzz_1e21_V_per_m2": 2.53, "asymmetry": 0.09, "isotope": "2H", "quadrupole_coupling_size_MHz": 0.175, "highest_NQR_line_MHz": 0.135}, "H8": {"Vzz_1e21_V_per_m2": 2.81, "asymmetry": 0.01, "isotope": "2H", "quadrupole_coupling_size_MHz": 0.194, "highest_NQR_line_MHz": 0.146}, "H9": {"Vzz_1e21_V_per_m2": 2.77, "asymmetry": 0.1, "isotope": "2H", "quadrupole_coupling_size_MHz": 0.191, "highest_NQR_line_MHz": 0.149}, "H10": {"Vzz_1e21_V_per_m2": 2.72, "asymmetry": 0.09, "isotope": "2H", "quadrupole_coupling_size_MHz": 0.188, "highest_NQR_line_MHz": 0.145}, "H11": {"Vzz_1e21_V_per_m2": 2.77, "asymmetry": 0.08, "isotope": "2H", "quadrupole_coupling_size_MHz": 0.192, "highest_NQR_line_MHz": 0.148}, "H12": {"Vzz_1e21_V_per_m2": 2.67, "asymmetry": 0.08, "isotope": "2H", "quadrupole_coupling_size_MHz": 0.184, "highest_NQR_line_MHz": 0.142}, "H13": {"Vzz_1e21_V_per_m2": 2.69, "asymmetry": 0.08, "isotope": "2H", "quadrupole_coupling_size_MHz": 0.186, "highest_NQR_line_MHz": 0.143}, "H14": {"Vzz_1e21_V_per_m2": 2.86, "asymmetry": 0.07, "isotope": "2H", "quadrupole_coupling_size_MHz": 0.197, "highest_NQR_line_MHz": 0.151}, "H15": {"Vzz_1e21_V_per_m2": 2.66, "asymmetry": 0.08, "isotope": "2H", "quadrupole_coupling_size_MHz": 0.184, "highest_NQR_line_MHz": 0.142}, "H16": {"Vzz_1e21_V_per_m2": 2.98, "asymmetry": 0.12, "isotope": "2H", "quadrupole_coupling_size_MHz": 0.206, "highest_NQR_line_MHz": 0.16}, "H17": {"Vzz_1e21_V_per_m2": 2.65, "asymmetry": 0.07, "isotope": "2H", "quadrupole_coupling_size_MHz": 0.183, "highest_NQR_line_MHz": 0.141}, "O1": {"Vzz_1e21_V_per_m2": 17.9, "asymmetry": 0.71, "Vzz_axis": "at 31° to its shortest bond (to C)", "isotope": "17O", "quadrupole_coupling_size_MHz": 11.1, "highest_NQR_line_MHz": 3.07}, "O2": {"Vzz_1e21_V_per_m2": 17.2, "asymmetry": 0.57, "Vzz_axis": "at 30° to its shortest bond (to C)", "isotope": "17O", "quadrupole_coupling_size_MHz": 10.6, "highest_NQR_line_MHz": 3.02}, "O3": {"Vzz_1e21_V_per_m2": -16.4, "asymmetry": 0.01, "Vzz_axis": "at 90° to its shortest bond (to C)", "isotope": "17O", "quadrupole_coupling_size_MHz": 10.2, "highest_NQR_line_MHz": 3.05}, "O4": {"Vzz_1e21_V_per_m2": 17.6, "asymmetry": 0.66, "Vzz_axis": "at 31° to its shortest bond (to C)", "isotope": "17O", "quadrupole_coupling_size_MHz": 10.9, "highest_NQR_line_MHz": 3.04}, "F": {"Vzz_1e21_V_per_m2": 27.0, "asymmetry": 0.2}}}, "structure": {"cell": {"a": 8.383, "b": 8.685, "c": 10.016, "alpha": 87.84, "beta": 72.46, "gamma": 86.06}, "sites": [["C", "2i", 0.0367, 0.2888, 0.4207], ["C", "2i", 0.0507, 0.1727, 0.0641], ["C", "2i", 0.0533, 0.4214, 0.3355], ["C", "2i", 0.0562, 0.0623, 0.165], ["C", "2i", 0.0667, 0.406, 0.8267], ["C", "2i", 0.0864, 0.5328, 0.724], ["C", "2i", 0.1571, 0.2392, 0.4843], ["C", "2i", 0.1894, 0.3701, 0.8867], ["C", "2i", 0.1907, 0.2573, 0.9948], ["C", "2i", 0.1969, 0.5044, 0.314], ["C", "2i", 0.208, 0.0286, 0.1977], ["C", "2i", 0.2372, 0.9671, 0.7631], ["C", "2i", 0.2977, 0.3234, 0.4582], ["C", "2i", 0.3212, 0.4553, 0.3741], ["C", "2i", 0.3375, 0.2282, 0.0354], ["C", "2i", 0.3472, 0.112, 0.1332], ["C", "2i", 0.3504, 0.8824, 0.3371], ["C", "2i", 0.3928, 0.6937, 0.9734], ["H", "2i", 0.0468, 0.6558, 0.1451], ["H", "2i", 0.0651, 0.8014, 0.9611], ["H", "2i", 0.0742, 0.7751, 0.5627], ["H", "2i", 0.1398, 0.1397, 0.5543], ["H", "2i", 0.211, 0.6112, 0.2535], ["H", "2i", 0.2514, 0.9858, 0.8662], ["H", "2i", 0.2625, 0.8453, 0.7353], ["H", "2i", 0.3006, 0.4351, 0.8477], ["H", "2i", 0.3222, 0.0388, 0.686], ["H", "2i", 0.3188, 0.793, 0.4181], ["H", "2i", 0.3174, 0.5979, 0.0213], ["H", "2i", 0.3206, 0.8035, 1.0031], ["H", "2i", 0.3849, 0.9847, 0.38], ["H", "2i", 0.4328, 0.5179, 0.3601], ["H", "2i", 0.4546, 0.8392, 0.2491], ["H", "2i", 0.4613, 0.0883, 0.1609], ["H", "2i", 0.4315, 0.682, 0.8596], ["O", "2i", 0.074, 0.0194, 0.7593], ["O", "2i", 0.2033, 0.9165, 0.2952], ["O", "2i", 0.2152, 0.6051, 0.6876], ["O", "2i", 0.4669, 0.3181, 0.9741], ["F", "2i", 0.4166, 0.2756, 0.5189]], "relaxed_in": "r²SCAN+rVV10", "starting_structure": "a measured one from the Crystallography Open Database"}, "ground_state": {"method": "r²SCAN+rVV10", "program": "dft", "energy_above_hull_meV_per_atom": 249, "magnetic_order": "none"}, "notes_on_the_results": {"notes": ["By Löwdin's projections, O1's p orbital along the axis of Vzz holds 1.25 electrons, and the two across it 1.73 each on average; O2's p orbital along the axis of Vzz holds 1.25 electrons, and the two across it 1.72 each on average; O4's p orbital along the axis of Vzz holds 1.25 electrons, and the two across it 1.73 each on average. These counts move charge from anions to cations, so they compare only between sites with like neighbours, and to about 0.03 electron. In our tests such counts followed large changes of a gradient, but not always those of about 10%.", "The remaining notes are on the crystal's structure and ground state.", "Its volume ends 5% smaller than in the measured structure from which it began. The calculation leaves out thermal and zero-point expansion.", "In our tests on crystals of molecules, so narrow a gap in r²SCAN+rVV10 was typically 25 to 40% narrower than HSE06's, which may itself be too narrow."]}, "run_times": {"this_property": ["r²SCAN+rVV10 single point with electric field gradients (80 atoms, 72 k-points): 50 s on 16 vCPUs (Intel Xeon).", "r²SCAN+rVV10 single point (80 atoms, 72 k-points): 93 s on 16 vCPUs (Intel Xeon).", "Together these used 38 vCPU-minutes."]}}